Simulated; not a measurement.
{"formula": "Ca2AsP", "space_group": "P3m1", "property": "spin–orbit splittings at the band edges", "method": {"name": "r²SCAN with spin–orbit coupling", "program": "dft", "known_error": "In our tests on 11 semiconductors with no atom heavier than tellurium, r²SCAN's split-off energies were typically 5% under the measured ones (in Carrier and Wei, arXiv:cond-mat/0403409), while its gaps are usually too narrow, and its spin splittings have had only one test against measurement (Sakano et al., arXiv:1205.3005)."}, "notes": ["The bands, and so the gap, were made self-consistent with spin–orbit coupling, with no atom moved."], "caution": "Some of these results are doubtful; see the notes after them.", "structure": {"cell": {"a": 4.504, "c": 5.681}, "sites": [["Ca", "1a", 0, 0, 0], ["Ca", "1b", "1/3", "2/3", 0.4868], ["As", "1c", "2/3", "1/3", 0.7154], ["P", "1c", "2/3", "1/3", 0.2746]], "relaxed_in": "r²SCAN+rVV10", "starting_structure": "a calculated one from the Alexandria database"}, "values": {"r²SCAN_gap_without_the_coupling_eV": 0.19, "r²SCAN_gap_with_the_coupling_eV": 0.13, "valence_top_at": "Γ", "conduction_bottom_at": "A", "valence_spin_splitting_meV": 0, "valence_spin_splitting_coefficient_α_eV_Å": "under 0.05", "conduction_spin_splitting_meV": 0, "conduction_spin_splitting_coefficient_α_eV_Å": 0.06}, "ground_state": {"method": "r²SCAN+rVV10", "program": "dft", "energy_above_hull_meV_per_atom": 38, "magnetic_order": "none"}, "notes_on_the_results": {"notes": ["r²SCAN's gap with the coupling, 0.13 eV, is well under HSE06's with spin–orbit coupling, 0.47, which can make the spin splittings many times too large.", "Without the coupling, neither edge is a threefold level that lies clear of the other bands, so no split-off energy is given.", "Spins at the valence edge: the band's two branches lie within 1 meV of each other. Near Γ they have no splitting that is linear in k, or one with a coefficient under 0.05 eV Å.", "Spins at the conduction edge: the band's two branches lie within 1 meV of each other. Near A they part by 2αk, with a linear coefficient α of 0.06 eV Å across [0 0 1] and next to nothing along it. The spins circle round the point at right angles to k, in Rashba's pattern. Their component along any one axis makes up at most 50% of their squared length, with each direction of k weighted by its splitting squared. Rashba's pattern makes up 100% of the spins' squared length, with the same weights.", "The remaining notes are on the crystal's structure and ground state.", "Another structure of this formula, one from Alexandria in space group P-6m2, lies 21 meV per atom below the crystal.", "In r²SCAN+rVV10, a gap as narrow as this crystal's is often half the real one, or less."]}, "run_times": {"this_property": ["r²SCAN single point, 2 runs (4 atoms): 6 s (100 k-points) and 9 s (448 k-points) on 4 vCPUs (AMD EPYC).", "r²SCAN single point with band energies, 4 runs (4 atoms, 288 k-points): from 8 s (bands at 14 k-points) to 16 s (bands at 132 k-points) on 4 vCPUs (AMD EPYC), summing to 40 s.", "r²SCAN+SOC single point with band energies (4 atoms, 144 k-points, with a search for the band edges over many further k-points): 8 s on 16 vCPUs (AMD EPYC).", "Together these used 5.8 vCPU-minutes."]}}